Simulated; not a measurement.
{"formula": "Mn2TiS4", "space_group": "C2/m", "property": "phonon spectrum", "method": {"name": "harmonic phonons by finite displacements in r²SCAN", "program": "The DFT code for the forces and phonopy 4.13 for the interpolation, with our own scripts for the force constants and sums", "known_error": "In our tests of r²SCAN on magnetic insulators, mostly with a U, the highest optical frequency at Γ, without any longitudinal shift, was typically 1% from the measured one and at worst 35% (17 crystals), and the entropy, which lacks the spins' part, up to 22% too low (4)."}, "notes": ["The force constants are from frozen waves at 6 distinct wavevectors, on a superlattice that is at least 7 Å across.", "On a superlattice under 10 Å across the displacements may be off by 5% or more, since it has few of the long waves on which they rest.", "The sums over the modes are given whether or not the crystal survives to each temperature, and leave out anharmonicity, thermal expansion and the spins' part.", "An instability between the calculated wavevectors could be missed, as could a weak one to a uniform strain.", "The Debye temperature is that of a Debye spectrum with the same mean frequency, and can lie far from the usual one, which rests on the sound waves.", "The dispersion's lines are in the reciprocal axes of the conventional cell, and run from Γ up to the wave that doubles the primitive cell. A point with * is interpolated, which is least sure for the lowest branches, and can make a real mode imaginary. On a superlattice under 10 Å across, a low mode with * can be off by half or more, as one was in our test of HfVGe. Without the LO–TO splitting, its longitudinal modes may be too low at ζ = 0, and any interpolated point is less sure.", "Wavevectors q are in the reciprocal axes of the conventional cell.", "The remaining notes are on the crystal's structure and ground state.", "r²SCAN can choose the wrong magnetic order, or give one to a crystal that really has none."], "caution": "Some of these results are doubtful; see the notes after them.", "structure": {"cell": {"a": 12.641, "b": 3.553, "c": 6.261, "beta": 116.52}, "sites": [["Mn", "4i", 0.2742, 0, 0.3056], ["Ti", "2a", 0, 0, 0], ["S", "4i", 0.1132, 0, 0.4263], ["S", "4i", 0.3694, 0, 0.0261]], "relaxed_in": "r²SCAN", "starting_structure": "a calculated one from the Open Quantum Materials Database"}, "values": {"has_imaginary_modes": false, "highest_frequency_cm-1": 369, "optical_frequencies_at_gamma_cm-1": [86, 89, 135, 144, 149, 155, 170, 185, 199, 222, 250, 257, 266, 270, 299, 300, 308, 356], "frequencies_at_zone_boundary_cm-1": {"q = (0, 0, 1/2)": [52, 65, 78, 95, 97, 115, 144, 146, 151, 187, 188, 223, 232, 251, 252, 254, 271, 308, 315, 344, 352], "q = (1, 0, 1/2)": [52, 58, 88, 96, 119, 125, 139, 151, 164, 186, 194, 202, 214, 250, 252, 257, 278, 284, 308, 344, 347], "q = (1, 0, 0)": [59, 62, 82, 96, 96, 130, 132, 163, 174, 188, 191, 200, 242, 252, 255, 265, 272, 280, 310, 344, 366], "q = (1/2, 1/2, 0)": [86, 113, 115, 121, 128, 146, 162, 171, 179, 186, 228, 235, 243, 254, 269, 276, 282, 291, 300, 306, 338], "q = (1/2, 1/2, 1/2)": [88, 108, 108, 113, 117, 146, 159, 175, 185, 186, 224, 230, 241, 254, 267, 268, 275, 296, 305, 310, 342]}, "dispersion_cm-1": {"(ζ, 0, 0)": {"ζ = 0": [0, 0, 0, 86, 89, 135, 144, 149, 155, 170, 185, 199, 222, 250, 257, 266, 270, 299, 300, 308, 356], "ζ = 1/4*": [20, 26, 46, 82, 92, 135, 145, 152, 155, 170, 185, 209, 220, 250, 257, 265, 270, 298, 300, 310, 360], "ζ = 1/2*": [37, 49, 76, 86, 94, 131, 133, 159, 161, 170, 201, 213, 219, 251, 257, 264, 269, 294, 303, 319, 367], "ζ = 3/4*": [50, 69, 69, 95, 105, 123, 131, 166, 168, 173, 203, 205, 234, 252, 256, 267, 268, 286, 308, 334, 368], "ζ = 1": [59, 62, 82, 96, 96, 130, 132, 163, 174, 188, 191, 200, 242, 252, 255, 265, 272, 280, 310, 344, 366]}, "(0, ζ, 0)": {"ζ = 0": [0, 0, 0, 86, 89, 135, 144, 149, 155, 170, 185, 199, 222, 250, 257, 266, 270, 299, 300, 308, 356], "ζ = 1/4*": [52, 68, 104, 119, 123, 144, 154, 165, 173, 186, 189, 214, 233, 260, 262, 266, 272, 281, 301, 305, 344], "ζ = 1/2*": [85, 112, 121, 121, 127, 145, 149, 179, 180, 186, 227, 232, 249, 258, 267, 271, 287, 287, 302, 303, 338], "ζ = 3/4*": [87, 98, 104, 117, 124, 131, 169, 179, 180, 192, 216, 227, 229, 257, 264, 268, 270, 285, 294, 335, 336], "ζ = 1": [59, 62, 82, 96, 96, 130, 132, 163, 174, 188, 191, 200, 242, 252, 255, 265, 272, 280, 310, 344, 366]}, "(0, 0, ζ)": {"ζ = 0": [0, 0, 0, 86, 89, 135, 144, 149, 155, 170, 185, 199, 222, 250, 257, 266, 270, 299, 300, 308, 356], "ζ = 1/8*": [16, 23, 45, 83, 91, 132, 142, 149, 154, 176, 185, 204, 222, 250, 257, 265, 275, 297, 304, 309, 358], "ζ = 1/4*": [31, 46, 78, 84, 93, 124, 131, 147, 156, 183, 187, 214, 222, 250, 256, 262, 276, 302, 309, 315, 360], "ζ = 3/8*": [44, 66, 71, 94, 101, 120, 130, 146, 156, 187, 188, 223, 225, 251, 255, 256, 273, 306, 313, 332, 358], "ζ = 1/2": [52, 65, 78, 95, 97, 115, 144, 146, 151, 187, 188, 223, 232, 251, 252, 254, 271, 308, 315, 344, 352]}}, "density_of_states": {"bin_width_cm-1": 20, "percent_of_modes": [0, 0, 1, 3, 6, 10, 7, 6, 7, 8, 5, 6, 8, 12, 6, 7, 3, 3, 0]}, "mean_frequency_cm-1": 203, "mean_frequency_by_element_cm-1": {"Mn": 148, "Ti": 189, "S": 235}, "debye_temperature_of_the_mean_frequency_K": 390, "widest_gap_cm-1": 0, "zero_point_energy_meV_per_atom": 37.8, "vibrational_free_energy_meV_per_atom": {"50 K": 38, "100 K": 35, "200 K": 20, "298 K": -5, "600 K": -125, "1000 K": -341}, "vibrational_entropy_J_per_K_mol_atoms": {"50 K": 2.1, "100 K": 8.3, "200 K": 20.2, "298 K": 28.9, "600 K": 45.5, "1000 K": 58.1}, "isochoric_heat_capacity_J_per_K_mol_atoms": {"50 K": 5.0, "100 K": 13.2, "200 K": 20.6, "298 K": 22.8, "600 K": 24.4, "1000 K": 24.7}, "isochoric_specific_heat_at_298_K_J_per_g_K": 0.558, "mean_on_site_force_constant_N_per_m": {"Mn": 85, "Ti": 116, "S": 114}, "rms_displacement_along_one_axis_at_298_K_Å": {"Mn": 0.105, "Ti": 0.094, "S": 0.091}, "rms_displacement_along_one_axis_at_0_K_Å": {"Mn": 0.05, "Ti": 0.048, "S": 0.051}, "rms_displacement_by_axis_at_298_K_Å": {"Mn": {"a": 0.104, "b": 0.112, "c": 0.098}, "Ti": {"a": 0.094, "b": 0.097, "c": 0.094}, "S": {"a": 0.092, "b": 0.092, "c": 0.087}}}, "ground_state": {"method": "r²SCAN", "program": "dft", "energy_above_hull_meV_per_atom": 64, "magnetic_order": "antiferromagnetic"}, "notes_on_the_results": {"notes": ["With so small a gap the electrons are smeared by 0.15 eV, as a metal's are, which can put some of them across it.", "The band gap in r²SCAN is too small for Born charges, so the LO–TO splitting is left out near Γ, and the top of each band of modes may be too low. So may the highest frequency, and any gap between the bands may be too wide or not be real.", "The zone's boundary is listed only where a wave doubles the cell. The softest mode there has 44% of its kinetic energy on S, 32% on Ti and 25% on Mn, and moves the atoms mostly along b. Ti moves furthest.", "The spectrum has no gap wider than 6 cm⁻¹.", "The forces are those of its calculated antiferromagnetic order at 0 K.", "The remaining notes are on the crystal's structure and ground state.", "Calculated moments can open a gap as narrow as this crystal's in one that is really a metal, as r²SCAN's do in TaSe₂, though a real gap may also be wider."]}, "run_times": {"this_property": ["r²SCAN single point, 65 runs (spin-polarised): from 36 s (7 atoms, 768 k-points) to 3.3 min (14 atoms, 384 k-points) on 16 vCPUs (Intel Xeon), summing to 1.8 h.", "phonopy, phonon spectrum and thermal properties from given force constants (7 atoms): 3 s on 4 vCPUs (Intel Xeon).", "phonopy, phonon density of states from given force constants (7 atoms): 2 s on 4 vCPUs (Intel Xeon).", "phonopy, phonon dispersion from given force constants (7 atoms): 2 s on 4 vCPUs (Intel Xeon).", "Together these used 30 vCPU-hours."]}}